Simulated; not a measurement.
{"formula": "NaSbS2", "space_group": "C2/c", "property": "orbital make-up of the electronic states", "method": {"name": "r²SCAN, with Löwdin's projections of the states", "program": "our DFT code", "known_error": "In our tests on 61 crystals, our DFT code and VASP agreed within 0.05 eV on a centre and 1 point on a share nine times in ten, but another choice of orbitals often changes a share by 10 to 60% of itself, and typically moves a centre by 0.1 eV, or by 0.3 for an early metal's d and 0.7 for a metal's p."}, "notes": ["Our DFT code projects the states on free atoms' orbitals, made orthogonal by Löwdin's method, and our own script averages over energy, so counts and shares are approximate.", "A shell's centre is the mean energy of the middle 80% of its filled states, over all its element's atoms, and its marks are the means around their 10% and 90% points. Its count includes its share of the bonds, so a formally empty shell has one too.", "Energies are from the valence-band top, and states are counted down to −17 eV. A shell may have gaps between its marks, so its centre is a mean and needn't be a level. Weight in a distant band can pull a mark far out, and the centre too.", "The shares of the highest filled and the lowest empty state are means over any states that are degenerate with them. Those within 0.3 eV can differ, since a flatter band nearby can outweigh that state.", "The rest of the states lies in shells that aren't named, such as most elements' outer s, or in no orbital, as between the atoms. Most metals' empty p shells aren't projected on, so their neighbours' counts and shares take in part of that weight.", "These states are calculated without spin–orbit coupling, which would split Sb 5p.", "The remaining notes are on the crystal's structure and ground state.", "The gap in r²SCAN is typically 20 to 30% too narrow, by our tests."], "structure": {"cell": {"a": 8.285, "b": 8.328, "c": 6.863, "beta": 124.58}, "sites": [["Na", "4e", 0, 0.1343, 0.25], ["Sb", "4e", 0, 0.6015, 0.25], ["S", "8f", 0.2213, 0.4114, 0.2407]], "relaxed_in": "r²SCAN", "starting_structure": "a measured one from the Crystallography Open Database"}, "values": {"filled_shells": {"Sb 5s": {"electrons_per_atom": 1.8, "centre_eV": -8.58, "lower_mark_eV": -13.9, "upper_mark_eV": -1.6}, "Sb 5p": {"electrons_per_atom": 2.4, "centre_eV": null, "lower_mark_eV": null, "upper_mark_eV": -1.6}, "S 3p": {"electrons_per_atom": 4.8, "centre_eV": -2.68, "lower_mark_eV": -5.5, "upper_mark_eV": -1.2}}, "shares_within_0.3_eV_of_the_valence_band_top_percent": {"S 3p": 58, "Sb 5p": 22, "Sb 5s": 16, "the rest": 4}, "shares_within_0.3_eV_of_the_conduction_band_bottom_percent": {"Sb 5p": 55, "S 3p": 25, "Sb 5s": 6, "the rest": 14}, "shares_of_the_highest_filled_state_percent": {"S 3p": 59, "Sb 5p": 21, "Sb 5s": 17, "the rest": 3}, "shares_of_the_lowest_empty_state_percent": {"Sb 5p": 56, "S 3p": 24, "Sb 5s": 7, "the rest": 13}}, "ground_state": {"method": "r²SCAN", "program": "our DFT code", "energy_above_hull_meV_per_atom": 0, "magnetic_order": "none"}, "notes_on_the_results": {"notes": ["Part of Sb 5p lies far down, among the s bands, which pull its lower mark down to −12.4 eV, and can pull its centre too, which comes out at −4.59 eV, so neither is given as a value.", "The remaining notes are on the crystal's structure and ground state.", "The crystal's relaxation began in space group P-1 with 8 atoms in the primitive cell, and ended within 0.03 Å of the higher symmetry of space group C2/c."]}, "run_times": {"this_property": ["Our DFT code, r²SCAN single point with density of states (8 atoms, 5×5×5 k-mesh, 1,210-point k-mesh for the density of states): 25 s on 16 vCPUs (AMD EPYC)."]}}